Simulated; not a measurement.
{"formula": "Lu2SiO5", "space_group": "P2_1/c", "property": "dielectric response", "method": {"name": "r²SCAN perturbation theory, at 0 K", "program": "dft", "known_error": "In our tests against measurements, in r²SCAN, electronic permittivities of main-group and closed-shell compounds were typically 4% too high (65 crystals), and static ones under 20 were 4% off (85, mostly measured at room temperature)."}, "notes": ["The indices and the reflectance, at normal incidence, hold well below the gap and above the vibrations, and the polarisability is by Clausius and Mossotti's relation. A single permittivity is a mean over directions, and the single index and the reflectance follow from the mean electronic permittivity. The principal indices are listed lowest first, and the birefringence is their spread.", "Tensors have x along a and y in the plane of a and b, and a Born tensor is that of the atom at its site's listed position, with a row for each direction of the field. An element's sites are numbered in the structure's order.", "The listed frequencies are harmonic, at Γ and transverse, with each degenerate set given once. Stability away from Γ wasn't calculated.", "The remaining notes are on the crystal's structure and ground state.", "A real form can lie above another if it is made at high pressure or temperature. DFT can also misrank two forms, as r²SCAN puts rutile above anatase, and hcp Co above bcc.", "The gap in r²SCAN is typically 20 to 30% too narrow, by our tests."], "caution": "The crystal's structure or ground state is in some doubt; see the notes after the results.", "structure": {"cell": {"a": 9.044, "b": 6.636, "c": 6.609, "beta": 101.55}, "sites": [["Lu", "4e", 0.0328, 0.1187, 0.2296], ["Lu", "4e", 0.3557, 0.141, 0.0082], ["Si", "4e", 0.2978, 0.5966, 0.0002], ["O", "4e", 0.1081, 0.1216, 0.925], ["O", "4e", 0.1152, 0.6455, 0.9769], ["O", "4e", 0.2884, 0.0599, 0.3023], ["O", "4e", 0.3565, 0.0632, 0.6842], ["O", "4e", 0.3993, 0.704, 0.5031]], "relaxed_in": "r²SCAN", "starting_structure": "a measured one from the Crystallography Open Database"}, "values": {"static_permittivity": 11.4, "electronic_permittivity": 3.5, "ionic_permittivity": 7.92, "refractive_index": 1.87, "principal_refractive_indices": [1.855, 1.879, 1.88], "birefringence": 0.025, "reflectance_below_the_gap": 0.092, "electronic_polarisability_Å3_per_formula_unit": 10.5, "static_permittivity_tensor": [[11.0, 0, -0.1], [0, 10.6, 0], [-0.1, 0, 12.7]], "electronic_permittivity_tensor": [[3.46, 0, 0.04], [0, 3.53, 0], [0.04, 0, 3.52]], "born_charges_e": [{"site": "Lu1", "mean": 3.58, "tensor": [[3.16, 0.03, 0.16], [0.17, 3.67, 0.23], [0.05, 0.27, 3.9]]}, {"site": "Lu2", "mean": 3.79, "tensor": [[4.0, -0.11, -0.2], [-0.03, 3.58, 0.09], [-0.13, 0.1, 3.78]]}, {"site": "Si", "mean": 3.27, "tensor": [[3.25, 0.37, 0.23], [0.16, 3.62, 0.02], [0.29, 0.05, 2.95]]}, {"site": "O1", "mean": -2.37, "tensor": [[-2.36, -0.26, -0.2], [-0.35, -2.32, 0.07], [-0.1, 0.09, -2.44]]}, {"site": "O2", "mean": -2.05, "tensor": [[-2.34, 0.27, -0.15], [0.38, -1.91, 0.02], [-0.07, -0.02, -1.89]]}, {"site": "O3", "mean": -2.07, "tensor": [[-1.89, -0.06, 0.16], [-0.08, -1.91, 0.3], [0.1, 0.43, -2.42]]}, {"site": "O4", "mean": -2.06, "tensor": [[-1.4, 0.01, 0.03], [-0.03, -2.16, -0.21], [-0.03, -0.31, -2.61]]}, {"site": "O5", "mean": -2.09, "tensor": [[-2.42, 0.5, -0.03], [0.5, -2.59, -0.03], [-0.11, 0.03, -1.26]]}], "infrared_active_frequencies_cm-1": [82, 87, 93, 114, 116, 128, 156, 163, 191, 194, 194, 207, 218, 243, 246, 247, 262, 281, 302, 315, 323, 358, 359, 397, 410, 441, 447, 465, 478, 483, 497, 510, 511, 551, 571, 582, 583, 816, 824, 859, 874, 919, 928, 971, 1007], "permittivity_that_each_adds": [0.02, 0.51, 0.01, 0.08, 0.0, 0.11, 0.0, 0.2, 0.96, 0.03, 0.22, 0.12, 1.11, 0.39, 0.67, 0.9, 0.14, 0.06, 0.22, 0.04, 0.13, 0.16, 0.02, 0.22, 0.31, 0.06, 0.2, 0.08, 0.01, 0.01, 0.02, 0.0, 0.24, 0.03, 0.07, 0.01, 0.0, 0.03, 0.15, 0.11, 0.0, 0.11, 0.0, 0.16, 0.02], "other_optical_frequencies_cm-1": [68, 75, 88, 92, 97, 118, 124, 133, 140, 150, 161, 178, 195, 218, 220, 225, 238, 265, 278, 280, 294, 303, 304, 329, 353, 375, 391, 395, 424, 452, 458, 470, 484, 509, 536, 541, 554, 565, 577, 608, 833, 834, 868, 872, 916, 965, 978, 1012], "highest_polar_longitudinal_frequency_cm-1": 1052}, "measured": ["Measured on Lu2SiO5 (C2/c): refractive index 1.82.", "Measured on Lu2SiO5 (C2/c): refractive index 1.82 (mean index)."], "ground_state": {"method": "r²SCAN", "program": "dft", "energy_above_hull_meV_per_atom": 19, "magnetic_order": "none"}, "notes_on_the_results": {"notes": ["Of the 7.92 that the ions add to the mean permittivity, 1.11 comes from the vibration at 218 cm⁻¹ (kinetic energy 55% O, 32% Lu and 12% Si), 0.96 from that at 191 cm⁻¹ (67% O and 25% Lu) and 0.90 from that at 247 cm⁻¹ (72% O, 16% Lu and 12% Si). The lowest vibration that adds 0.1 or more is at 87 cm⁻¹ (91% Lu), and adds 0.51. The polar vibrations' mean frequency, weighted by what each adds and taken over inverse squares, is 201 cm⁻¹.", "The lowest optical vibration's kinetic energy is 84% Lu and 11% O, and the highest one's 59% O and 40% Si.", "The structure's symmetry forbids piezoelectricity.", "The remaining notes are on the crystal's structure and ground state.", "The crystal lies 19 meV per atom above another structure of this formula, a measured one (COD 2300211) in space group C2/c."]}, "run_times": {"this_property": ["r²SCAN DFPT Γ-point phonons, permittivity and Born charges with their ground state (32 atoms, 24 k-points, further k-points of its own for the field's response): 2.2 min on 16 vCPUs (AMD EPYC)."]}}